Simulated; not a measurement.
{"material": "amorphous Si₅₀Mg₃₉B₁₁ oxide", "family": "silicate glasses and oxynitrides", "design": {"base": "Si", "second": "Mg", "second_percent": 39, "third": "B", "third_percent": 11, "fourth": null, "fourth_percent": 0, "nitrogen": 0}, "nominal_atomic_percent": {"B": 4.31, "Mg": 15.26, "O": 60.86, "Si": 19.57}, "method": "One cell of this glass, which learned potentials quenched from the melt and DFT then relaxed. One cell's values scatter about the glass's. Springs kept the hot anions from pairing. So fast a quench leaves more disorder than a real glass has, and the composition may really crystallise or unmix. VASP then calculated the cells in r²SCAN+rVV10 at one k-point, without spin. A cell counts as relaxed if no force is over 0.15 eV/Å. A learned potential proposes how the ions follow a strain or a field, and directions in which it slides are pinned. That can leave one cell's modulus a fifth too high. The moduli are Voigt's averages, an upper bound. Neighbours are counted within 1.32 times the cation's usual distance to its three nearest anions, and their means are over the cations. The mean bond length averages each kind of bond's median. The formation energy is from the elements' crystals and molecules, whose runs had their own cutoff and k-meshes, with no correction. The electrons' responses are plain r²SCAN's. The spectrum is of independent electrons on a finer mesh, with the empty bands raised by HSE06's shift. Tauc's line is fitted where α is 30,000 to 200,000 per cm, and no gap is given where it ends well below the cells' lowest transitions. The index is at 633 nm, from ε∞ in a finite field, with that spectrum's dispersion.", "check_against_measurements": {"summary": "Against measurements on dense films and bulk glasses of oxides and oxynitrides, this method's mean error, and its root-mean-square error in a change, were: density 1% low and 5% (45 cases); Young's modulus 18% low and 21% (29 cases); index 1% high and 3% (34 cases); dielectric constant κ 3% low and 37% (76 cases); Tauc gap 13% low and 23% (31 cases, and 1 with no value). Over amorphous materials of all sorts, they were 1% high and 2% for 50 bond lengths, and 1% high and 13% for 53 coordination numbers. No formation energy or thermal conductivity was compared.", "properties": {"density": {"bar": "met", "least_change_taken_as_resolved": "12%"}, "Young's modulus": {"bar": "missed, with an error in a change of 21% (23% among films), against a bar of 11% and 64% for predicting no change", "least_change_taken_as_resolved": "26%"}, "refractive index": {"bar": "missed, with an error in a change of 4.1% among films, against a bar of 3.5% and 19% for predicting no change", "least_change_taken_as_resolved": "7%"}, "dielectric constant κ": {"bar": "missed, with an error in a change of 37% (45% among films), against a bar of 15% and 90% for predicting no change", "least_change_taken_as_resolved": "57%"}, "Tauc gap": {"bar": "missed, with an error in a change of 23%, against a bar of 9% and 39% for predicting no change", "least_change_taken_as_resolved": "26%"}, "mean bond length": {"bar": "missed, with an error in a change of 2.7% among films, against a bar of 2% and 22% for predicting no change", "least_change_taken_as_resolved": "4%"}, "mean coordination number": {"bar": "missed, with an error in a change of 13% (15% among films), against a bar of 10% and 69% for predicting no change", "least_change_taken_as_resolved": "17%"}}}, "atoms_in_the_cell": {"B": 4, "Mg": 15, "O": 59, "Si": 19}, "density_g_per_cm3": 2.549, "youngs_modulus_gpa": 79.952, "mean_coordination": 4.184, "mean_bond_length_angstrom": 1.781, "formation_energy_ev_per_atom": -2.935, "bulk_modulus_gpa": 57.936, "shear_modulus_gpa": 31.477, "failures": [], "structure_from_the_learned_potential": {"cubic_cell_side_angstrom": 10.746, "positions_angstrom": {"B": [[3.558, 5.777, 6.394], [6.247, 4.509, 9.363], [3.103, 4.62, 3.029], [10.032, 7.559, 4.265]], "Mg": [[0.166, 4.573, 3.584], [8.332, 5.346, 0.801], [1.763, 2.15, 2.192], [4.568, 3.537, 4.529], [9.787, 1.095, 10.193], [9.65, 8.37, 9.901], [5.852, 6.482, 2.926], [4.415, 3.775, 7.953], [7.944, 2.869, 9.259], [8.219, 8.839, 6.69], [8.366, 6.058, 5.217], [5.07, 9.091, 8.012], [8.036, 9.506, 3.58], [9.564, 1.872, 2.743], [7.518, 3.59, 6.486]], "O": [[8.932, 8.12, 4.922], [2.304, 1.602, 5.624], [7.656, 2.388, 3.099], [9.734, 9.997, 0.23], [9.453, 10.621, 2.807], [5.717, 6.993, 0.691], [7.171, 5.09, 2.457], [6.191, 2.649, 5.314], [2.417, 10.725, 9.199], [10.076, 6.225, 4.132], [3.278, 1.52, 1.326], [3.126, 10.021, 4.744], [8.021, 5.447, 7.122], [6.258, 8.511, 6.574], [1.475, 10.089, 6.82], [0.464, 2.461, 3.689], [0.9, 4.1, 8.294], [9.693, 5.552, 9.368], [0.924, 7.227, 1.276], [8.376, 7.267, 0.323], [5.107, 1.78, 3.268], [1.931, 5.184, 2.412], [2.861, 3.384, 3.51], [0.866, 3.951, 5.65], [0.075, 1.351, 1.246], [6.822, 9.361, 10.641], [5.846, 0.893, 0.937], [8.799, 7.73, 8.191], [4.217, 6.966, 6.288], [6.483, 6.381, 4.871], [3.229, 6.206, 0.28], [1.145, 9.794, 1.827], [10.473, 6.037, 6.932], [0.542, 8.817, 8.998], [0.957, 4.818, 0.082], [7.729, 1.047, 9.921], [8.763, 2.453, 7.534], [10.477, 1.467, 5.908], [5.05, 5.243, 9.432], [2.266, 5.878, 6.836], [3.951, 0.042, 7.133], [4.12, 4.557, 6.209], [7.214, 4.45, 10.274], [9.451, 4.007, 2.266], [10.668, 0.682, 8.444], [8.45, 4.171, 4.743], [4.454, 7.819, 9.231], [4.398, 10.113, 2.433], [0.235, 8.353, 3.688], [2.779, 8.1, 2.954], [6.958, 0.126, 4.346], [5.004, 8.229, 4.171], [5.202, 0.049, 9.253], [3.669, 2.273, 8.703], [4.283, 5.225, 3.217], [9.816, 3.063, 10.034], [7.091, 8.236, 2.414], [8.64, 10.594, 6.978], [6.319, 3.638, 8.289]], "Si": [[9.164, 6.199, 7.937], [10.728, 4.292, 9.631], [1.267, 8.322, 2.452], [3.839, 9.163, 3.579], [4.58, 0.923, 1.951], [0.887, 2.335, 5.251], [2.692, 0.064, 6.061], [0.94, 4.985, 6.935], [9.553, 1.09, 7.198], [6.532, 1.608, 4.108], [3.767, 0.727, 8.691], [8.083, 4.007, 3.191], [7.05, 8.039, 0.83], [5.564, 7.492, 5.539], [1.804, 5.901, 0.928], [4.604, 6.651, 10.249], [1.069, 10.16, 8.422], [10.462, 10.511, 1.553], [6.46, 0.185, 10.383]]}}, "structure_relaxed_by_dft": {"cubic_cell_side_angstrom": 10.709, "positions_angstrom": {"B": [[3.49, 5.795, 6.343], [6.225, 4.48, 9.343], [3.094, 4.619, 3.026], [9.988, 7.521, 4.238]], "Mg": [[0.166, 4.551, 3.54], [8.318, 5.308, 0.829], [1.77, 2.138, 2.14], [4.508, 3.517, 4.558], [9.785, 1.086, 10.146], [9.633, 8.303, 9.874], [5.835, 6.459, 2.935], [4.365, 3.779, 7.97], [7.94, 2.867, 9.225], [8.2, 8.817, 6.671], [8.358, 6.018, 5.238], [5.066, 9.091, 7.975], [8.009, 9.474, 3.589], [9.519, 1.866, 2.721], [7.45, 3.567, 6.484]], "O": [[8.899, 8.081, 4.919], [2.32, 1.615, 5.6], [7.607, 2.356, 3.118], [9.737, 9.942, 0.216], [9.414, 10.585, 2.792], [5.712, 6.975, 0.693], [7.124, 5.057, 2.452], [6.13, 2.633, 5.32], [2.414, 10.643, 9.177], [10.014, 6.188, 4.064], [3.283, 1.498, 1.271], [3.157, 10.006, 4.712], [7.904, 5.415, 7.154], [6.251, 8.488, 6.558], [1.494, 10.042, 6.776], [0.473, 2.441, 3.643], [0.932, 4.154, 8.229], [9.677, 5.548, 9.336], [0.913, 7.228, 1.263], [8.373, 7.222, 0.342], [5.057, 1.742, 3.275], [1.917, 5.191, 2.413], [2.852, 3.364, 3.467], [0.845, 3.949, 5.589], [0.082, 1.352, 1.227], [6.828, 9.325, 10.604], [5.874, 0.897, 0.96], [8.73, 7.71, 8.185], [4.203, 6.954, 6.265], [6.476, 6.334, 4.876], [3.231, 6.213, 0.295], [1.169, 9.789, 1.854], [10.32, 5.987, 6.847], [0.541, 8.736, 8.931], [0.979, 4.813, 0.073], [7.738, 1.046, 9.886], [8.757, 2.47, 7.502], [10.454, 1.458, 5.867], [5.032, 5.229, 9.412], [2.165, 5.965, 6.662], [3.958, 0.061, 7.123], [4.023, 4.544, 6.23], [7.213, 4.442, 10.237], [9.396, 3.965, 2.264], [10.652, 0.667, 8.397], [8.409, 4.14, 4.755], [4.451, 7.811, 9.188], [4.396, 10.047, 2.382], [0.248, 8.316, 3.691], [2.782, 8.054, 2.956], [6.907, 0.098, 4.375], [5.017, 8.191, 4.152], [5.195, 0.065, 9.246], [3.604, 2.273, 8.706], [4.261, 5.233, 3.258], [9.823, 3.053, 9.977], [7.088, 8.207, 2.422], [8.606, 10.573, 6.944], [6.27, 3.579, 8.285]], "Si": [[9.069, 6.174, 7.932], [0.013, 4.294, 9.577], [1.277, 8.304, 2.454], [3.852, 9.122, 3.557], [4.574, 0.904, 1.931], [0.896, 2.329, 5.207], [2.711, 0.072, 6.034], [0.891, 5.011, 6.848], [9.534, 1.097, 7.162], [6.476, 1.579, 4.123], [3.749, 0.728, 8.694], [8.027, 3.977, 3.203], [7.051, 8.008, 0.838], [5.562, 7.459, 5.53], [1.802, 5.904, 0.929], [4.599, 6.647, 10.216], [1.075, 10.09, 8.375], [10.437, 10.475, 1.546], [6.467, 0.187, 10.357]]}}, "run_times": ["melt and quench on the learned potential PET-MAD-S 1.6 (with VASP's single points, to correct its pressure), 6 runs (97 to 102 atoms): 5,078 to 7,104 s each on 4 vCPUs (AMD EPYC).", "r²SCAN+rVV10 relaxation in VASP, 6 runs (97 to 102 atoms): 211 to 591 s each on 16 vCPUs (AMD EPYC, Intel Xeon).", "r²SCAN response to a field in VASP, 4 runs (97 to 100 atoms): 903 to 1,983 s each on 16 vCPUs (AMD EPYC, Intel Xeon).", "r²SCAN+rVV10 force constants in VASP, 4 runs (97 to 100 atoms): 374 to 542 s each on 16 vCPUs (AMD EPYC, Intel Xeon).", "r²SCAN+rVV10 elastic constants in VASP, 6 runs (97 to 102 atoms): 549 to 980 s each on 16 vCPUs (AMD EPYC, Intel Xeon).", "HSE06 levels in VASP, 4 runs (97 to 100 atoms): 110 to 130 s each on 16 vCPUs (AMD EPYC).", "r²SCAN optical spectrum in VASP, 4 runs (97 to 100 atoms): 458 to 660 s each on 16 vCPUs (AMD EPYC)."]}